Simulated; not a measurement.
{"formula": "CaCuF5", "space_group": "C2/c", "property": "electronic permittivity and Born charges", "method": {"name": "HSE06 perturbation theory, with the ions held, on the structure from r²SCAN, in its magnetic order and averaged over that order's domains", "program": "dft", "known_error": "In our tests of HSE06 on 15 magnetic insulators, beside four in which it gave no value or didn't finish, the electronic permittivity was typically 6% from the measured one, and no crystal's mean error was much over 10%, except in two compounds of Eu, whose values were 20 and 51% too high."}, "notes": ["The indices and the reflectance, at normal incidence, hold well below the gap and above the vibrations, and the polarisability is by Clausius and Mossotti's relation. A single permittivity is a mean over directions, and the single index and the reflectance follow from the mean electronic permittivity. The principal indices are listed lowest first, and the birefringence is their spread.", "Tensors have x along a and y in the plane of a and b, and a Born tensor is that of the atom at its site's listed position, with a row for each direction of the field. An element's sites are numbered in the structure's order.", "The structure's stability wasn't tested in HSE06.", "The remaining notes are on the crystal's structure and ground state.", "r²SCAN can choose the wrong magnetic order, or give one to a crystal that really has none."], "caution": "Some of these results are doubtful; see the notes after them.", "values": {"electronic_permittivity": 2.64, "refractive_index": 1.63, "principal_refractive_indices": [1.598, 1.615, 1.662], "birefringence": 0.064, "reflectance_below_the_gap": 0.057, "electronic_polarisability_Å3_per_formula_unit": 8.13, "electronic_permittivity_tensor": [[2.63, 0, -0.06], [0, 2.55, 0], [-0.06, 0, 2.74]], "born_charges_e": [{"site": "Ca", "mean": 2.67, "tensor": [[2.85, 0, 0.22], [0, 2.72, 0], [0.25, 0, 2.44]]}, {"site": "Cu", "mean": 2.9, "tensor": [[2.74, -0.24, -0.31], [-0.03, 2.68, 0.07], [-0.32, 0.4, 3.28]]}, {"site": "F1", "mean": -1.15, "tensor": [[-0.72, 0, 0.82], [0, -0.64, 0], [0.82, 0, -2.1]]}, {"site": "F2", "mean": -1.12, "tensor": [[-0.63, -0.11, 0.19], [-0.07, -1.8, 0.12], [0.18, 0.13, -0.93]]}, {"site": "F3", "mean": -1.09, "tensor": [[-1.81, -0.13, -0.55], [-0.08, -0.58, -0.03], [-0.56, -0.03, -0.89]]}]}, "structure": {"cell": {"a": 8.902, "b": 6.374, "c": 7.491, "beta": 114.98}, "sites": [["Ca", "4e", 0, 0.454, 0.25], ["Cu", "4a", 0, 0, 0], ["F", "4e", 0, 0.0663, 0.25], ["F", "8f", 0.0132, 0.293, 0.9747], ["F", "8f", 0.2278, 0.0221, 0.6173]], "relaxed_in": "r²SCAN", "starting_structure": "a calculated one from the Alexandria database"}, "ground_state": {"method": "r²SCAN", "program": "dft", "energy_above_hull_meV_per_atom": 9, "magnetic_order": "antiferromagnetic"}, "notes_on_the_results": {"notes": ["Where the gap without exact exchange is narrow or closed, as it is here, HSE06's electronic permittivity can be far off.", "The remaining notes are on the crystal's structure and ground state.", "The crystal's relaxation began in space group P-1 with 14 atoms in the primitive cell, and ended within 0.03 Å of the higher symmetry of space group C2/c.", "Without a U, the gap in r²SCAN of a compound with moments on an open d shell can be several times too narrow."]}, "run_times": {"this_property": ["HSE06 single point (28 atoms, 24 k-points, spin-polarised): 54 s on 16 vCPUs (AMD EPYC).", "HSE06 DFPT permittivity and Born charges with their ground state (28 atoms, 24 k-points, further k-points of its own for the field's response, spin-polarised): 8.6 min on 32 vCPUs (AMD EPYC).", "Together these used 4.8 vCPU-hours."]}}